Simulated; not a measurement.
{"formula": "NiRh4Pt4", "space_group": "I4/mmm", "property": "magnetic ground state among collinear orders", "method": {"name": "r²SCAN", "program": "dft", "known_error": "On metals of V to Ni other than oxides and halides in our tests, it told rightly whether a magnet has a net moment or is an antiferromagnet in 82 of 96, made strong magnets' net moments 14% too large on average, and gave moments to 13 of 22 that have no magnetic order. Its competing phases and elements may have used any of our builds. Put on one zero, their energies agreed within 0.13 meV per atom in nine of ten, but about one magnetic run in fifty ended in another state."}, "notes": ["The moments are spins alone, and a site's is that within a sphere whose radius is about 0.4 of its atom's shortest bond.", "The values with spin–orbit coupling rest on a further run, with no atom moved and the spins started along c. All the others leave it out.", "The polarisation is averaged over about 0.1 eV.", "Moments that are too large can reverse the polarisation's sign, as they do in iron.", "In our tests r²SCAN made most magnetic metals' net moments too large, a few by over half. A weak moment can be several times too large, and even a large one may not be real."], "caution": "Some of these results are doubtful; see the notes after them.", "values": {"magnetic_order": "ferromagnetic", "kind_of_order_is_decided_in_this_method": true, "net_moment_μB_per_formula_unit": 5.03, "magnetisation_T": 0.46, "site_moments_μB": {"Ni": 1.13, "Rh": 0.69, "Pt": 0.33}, "spin_polarisation_at_fermi_level_percent": 3, "with_spin_orbit": {"sizes_of_spin_moments_μB": {"Ni": 1.09, "Rh": 0.68, "Pt": 0.32}, "net_spin_moment_μB_per_formula_unit": 4.88}, "without_it_on_the_same_k_points": {"sizes_of_spin_moments_μB": {"Ni": 1.13, "Rh": 0.69, "Pt": 0.33}, "net_spin_moment_μB_per_formula_unit": 5.0}, "list_of_orders": [{"order": "parallel spins", "energy_meV_per_magnetic_atom": 0}, {"order": "spins opposed in none of the Rh–Rh pairs at 2.66 Å, none of the Ni–Ni pairs at 3.82 Å and 1/4 at 6.10 Å (0.7 μB on only half of the Rh)", "energy_meV_per_magnetic_atom": 16.0}, {"order": "spins opposed in none of the Ni–Ni pairs at 3.82 Å and half at 6.10 Å (0.1 μB on Rh)", "energy_meV_per_magnetic_atom": 31}]}, "structure": {"cell": {"a": 8.191, "c": 3.818}, "sites": [["Ni", "2a", 0, 0, 0], ["Rh", "8i", 0.3375, 0, 0], ["Pt", "8h", 0.3357, 0.3357, 0]], "relaxed_in": "r²SCAN", "starting_structure": "a calculated one from the Alexandria database"}, "ground_state": {"method": "r²SCAN", "program": "dft", "energy_above_hull_meV_per_atom": 23}, "notes_on_the_results": {"notes": ["By their coarse meshes of k-points, the list's energies can be several meV off.", "This is the lowest state found from 12 collinear starts. The list's distances and energies, per Ni or Rh atom, are from rougher runs with fewer k-points, on the structure relaxed from parallel spins. With the two compared states relaxed and with the full k-points, the best other state (spins opposed in half of the Rh–Rh pairs at 2.66 Å, none of Ni–Ni at 3.82 Å and 1/4 at 6.10 Å) lies 14.4 meV per Ni or Rh atom higher. The list leaves out further states, from +32 up."]}}